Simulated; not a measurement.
{"formula": "Tl2NiCl5", "space_group": "P4/mmm", "property": "magnetic ground state among collinear orders", "method": {"name": "r²SCAN+U+rVV10 (U = 2.4 eV on Ni)", "program": "dft", "known_error": "On oxides and halides with a U in our tests, it told rightly whether a magnet has a net moment or is an antiferromagnet in 158 of 184, missed measured ordered moments by 0.3 μB on average, and gave an order to 10 of 11 that really have none. Its competing phases and elements may have used any of our builds. Put on one zero, their energies agreed within 0.13 meV per atom in nine of ten, but about one magnetic run in fifty ended in another state."}, "notes": ["The moments are spins alone, and a site's is that within a sphere whose radius is about 0.4 of its atom's shortest bond.", "A label such as Cl2 counts that element's sites, in the structure's order.", "The values with spin–orbit coupling rest on a further run, with no atom moved and the spins started along c. All the others leave it out.", "In our tests on five chlorides and bromides, the gap in r²SCAN with a U was up to 1.5 eV too narrow."], "caution": "Some of these results are doubtful; see the notes after them.", "structure": {"cell": {"a": 6.647, "c": 4.855}, "sites": [["Tl", "2e", 0, 0.5, 0.5], ["Ni", "1a", 0, 0, 0], ["Cl", "1b", 0, 0, 0.5], ["Cl", "4j", 0.2392, 0.2392, 0]], "relaxed_in": "r²SCAN+U+rVV10 (U = 2.4 eV on Ni)", "starting_structure": "a calculated one from the Alexandria database"}, "values": {"magnetic_order": "antiferromagnetic", "kind_of_order_is_decided_in_this_method": true, "net_moment_μB_per_formula_unit": 0.0, "site_moments_μB": {"Ni": [1.1, -1.1], "Cl2": [0.06, -0.06]}, "with_spin_orbit": {"sizes_of_spin_moments_μB": {"Ni": 1.09}}, "without_it_on_the_same_k_points": {"sizes_of_spin_moments_μB": {"Ni": 1.1}}, "list_of_orders": [{"order": "spins opposed in all of the Ni–Ni pairs at 4.77 Å and none at 6.68 Å", "energy_meV_per_magnetic_atom": -52}, {"order": "spins opposed in all of the Ni–Ni pairs at 4.77 Å and 1/4 at 6.68 Å", "energy_meV_per_magnetic_atom": -44}, {"order": "the ground state's order (spins opposed in all of the Ni–Ni pairs at 4.77 Å and half at 6.68 Å)", "energy_meV_per_magnetic_atom": -40}, {"order": "spins opposed in all of the Ni–Ni pairs at 4.77 Å and 3/4 at 6.68 Å", "energy_meV_per_magnetic_atom": -40}, {"order": "parallel spins (1.3 μB on Ni)", "energy_meV_per_magnetic_atom": 0}]}, "ground_state": {"method": "r²SCAN+U+rVV10", "program": "dft", "energy_above_hull_meV_per_atom": 153}, "notes_on_the_results": {"notes": ["By their coarse meshes of k-points, the list's energies can be several meV off.", "Spins are opposed in all of the Ni–Ni pairs at 4.85 Å and in half at 6.65 Å. The spins form alternating (101) layers, 3.9 Å apart. The pairs that Cl bridges at over 140° are Ni–Cl–Ni at 4.85 Å (180°), all opposed.", "This is the lowest state found from 11 collinear starts. The list's distances and energies, per Ni, are from rougher runs with fewer k-points, on the structure relaxed from parallel spins. With the two compared states relaxed and with the full k-points, this state lies 73 meV per Ni below parallel spins. The order that is lowest in the list ends 3.4 meV per Ni above this one. The list leaves out further states, from −40 up.", "The starting structure's symmetry leaves electrons in a partly filled degenerate level, which this order's lower symmetry splits. Parallel spins weren't found with it split alike, so the difference between the two isn't a coupling of spins alone.", "The electrons with a U may settle in several states, and this is the lowest that a search found in this cell."]}}